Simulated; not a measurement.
{"property": "core-level binding energies and their shifts (XPS)", "surface": "amorphous SiO₂ with 4.1 OH per nm²", "species": "Hf(OiPr)4 (tetraisopropoxohafnium), adsorbed whole. Its Hf is bonded to 1 O of the surface. It accepts 2 hydrogen bonds.", "structure_from": "r²SCAN+rVV10 in our DFT code relaxed it, after a search with a learned potential. It's the lowest structure found in which the adsorbate stays whole, but the search also met a lower product of a reaction. In that functional it lies at -1.60 eV from the clean slab and the free adsorbate.", "series": ["Core levels after adsorption of compounds of Hf on amorphous SiO₂ with 4.1 OH per nm², changing the ligands", "Core levels after adsorption of Hf(OiPr)4 on hydroxylated amorphous oxides, changing the oxide", "Core levels after adsorption of Hf(OiPr)4 on the metals, nitrides and oxides that meet in selective deposition, changing the surface", "Core levels after adsorption of Hf(OiPr)4 on amorphous SiO₂, changing how the surface is ended"], "slab": "The slab was cut from a glass that the learned potential PET-MAD-S 1.6 quenched from the melt, and that r²SCAN+rVV10 relaxed to zero stress. Its lower part is held, and the cut bonds there are capped with H or OH. That potential chose which silanols to condense, and annealed the top, and r²SCAN+rVV10 then chose among several forms. The cell holds 2 copies of that patch, and the counts and areas in its description are for one. Here its cell has 124 O, 58 Si, 52 H, Hf and 12 C in all, on 2.90 nm², which makes 0.34 of the added species per nm². This is one patch of 1.5 nm² of one glass, whose sites differ from each other and from other patches'. It has strained small rings, and hollows about 5 Å deep. The clean face is metastable, as a rearranged form of a slab of 101 atoms lies about 1.6 eV lower in r²SCAN+rVV10.", "definition": "A binding energy is the energy that takes one electron out of that atom's core shell, with the other electrons relaxed and the nuclei held, as in the main line of an X-ray photoelectron spectrum (XPS). It counts from the clean face's vacuum level, with the substrate's own lines held where they are on the clean face, as spectra are aligned in practice. A measured spectrum counts from the sample's Fermi level, and so lies several eV lower, so it's the distances between the lines here, the substrate's included, that compare with one. A shift is this line less the other, so that a positive one is a higher binding energy. Its initial-state part is the change in the depth of the shell's Kohn–Sham level without a hole, and its final-state part is the rest, which is negative where the hole is better screened. Satellites, multiplets and vibrations are left out.", "method": "Plane-wave PAW DFT in VASP 6.6.1, in r²SCAN, HSE06 and PBEsol, all on that one structure, with a cutoff of 450 eV, real-space projectors, Gaussian smearing of 0.05 eV, the Γ point, and the Coulomb kernel cut off across the vacuum. The PAW files are O, Si_GW, H, Hf_sv_GW and C. Each energy is the difference of two self-consistent total energies, with and without the hole (ΔSCF). The hole is spherical and has no spin, and the rest of the core is frozen. The runs have no spin. The electron leaves the slab. Our own classical correction turns the thin slab, with a hole in every cell, into a thick solid with one hole. It treats the hole as a charge in a layered dielectric (after Komsa and Pasquarello, Phys. Rev. Lett. 110, 095505, 2013), whose permittivity is the slab's own answer to a field in r²SCAN. With a hole the bands' fillings are held, with few or no empty bands, so VASP's warnings of too few bands and of their order are expected. The energy is minimised until a step gains under 3 meV, or for at most 16 steps (twice, if those still gain over 30), in PBEsol from the ground state's orbitals, and then in each other functional from the last one's. That aims at the state which grows out of the ground state, though where the hole pulls an empty level down, electrons can drift into it. Charges are Bader's, from critic2, and count the hole's own. They're only a rough guide to a shift, since a hole makes its atom's basin swell, and the border between two atoms of one element moves easily. So a species' gain of Bader electrons overstates what the hole draws from the slab, most of all where its atom is bonded to the surface. A bond here is a distance within about 0.4 Å of the sum of two covalent radii.", "scale": "The calculation gives only differences, so each functional is made to match one measured line of each element, which no shift depends on: Hf 4f7/2 at 14.2 eV from the Fermi level in hafnium (as given by the X-Ray Data Booklet), with HSE06 made to match r²SCAN on HfCl4 gas instead; O 1s at 539.9 eV in H2O gas (as given by Ozaki et al., 2016); C 1s at 290.84 eV in CH4 gas (as given by Wang and Chong, 2025); Si 2p3/2 at 107.1 eV in SiH4 gas (our estimate from the 107.3 eV that Ozaki et al., 2016 give for Si 2p, which we take for the doublet's centre). ", "known_errors": "Our lab check was on OH, water and small molecules on oxides, half of them on TiO₂. r²SCAN missed 14 measured shifts between two lines of one element in one sample by 0.30 eV on average, or 11% of their mean size (HSE06 by 0.31 eV and PBEsol by 0.29 eV), and by 1.1 at most, and had the right sign in 14 of the 14 of 0.2 eV or more. It missed 4 distances between lines of unlike elements by 0.34 eV on average, or 0.16% (HSE06 by 0.26 eV and PBEsol by 0.53 eV), and by 0.5 at most. That met our own marks. It had no case like this one, with such a species on this sort of substrate, so these values' errors may be larger. A transition metal's own line in a compound is less sure: r²SCAN missed 6 measured shifts of Ti, Cr, Fe and Co between gases by 0.45 eV on average, or 18% (HSE06 by 0.30 eV). The scale of Hf is set in a metallic crystal, and carries over to other materials less well. On such scales r²SCAN's binding energies of gases were off from measurements by -0.1 to +0.1 eV for Sn, -1.2 to -0.3 eV for Ti, -1.1 to -0.3 eV for Cr, +0.3 to +0.4 eV for Fe and +0.2 to +0.9 eV for Co (at most 0.3%), and no other element was tested. A distance between such a line and another element's has that error too, and shifts between like compounds should be surer. On the molecules by which we chose the PAW files, r²SCAN's shifts differed on average from those of all-electron PySCF, whose whole core relaxes, by 0.04 eV for Hf (2%; 3 molecules; 0.25 eV in the final-state part alone), 0.03 eV for O (2%; 8 molecules; 0.05 eV in the final-state part alone), 0.05 eV for C (1%; 10 molecules; 0.03 eV in the final-state part alone) and 0.18 eV for Si (7%; 6 molecules; 0.11 eV in the final-state part alone). In tests on a few insulators and semiconductors, a line moved by 0.03 eV on average and 0.16 at most with the holes twice as far apart, at the same coverage (21 holes, in PBEsol); by 0.03 eV on average and 0.10 at most with a thicker slab (9 holes, in PBEsol); by 0.01 eV on average and 0.08 at most with a finer k-mesh (15 holes, in PBEsol); by 0.03 eV on average and 0.13 at most with a cutoff of 600 eV and exact projectors (9 holes, in r²SCAN). Between our thin slabs of one compound, the distance of the substrate's own lines from each other varies by up to about 0.4 eV (0.7 in SrTiO₃). No shift of a surface species from a free molecule was checked against measurements, and such a one also has the error of the face's vacuum level. The lines are for this coverage, and include the field of the species in the other cells. In three PBEsol tests outside metals, a quarter of the coverage moved a line by 0.14 to 0.37 eV, or 14 to 27% of the species' change to the vacuum level. A line also depends on its structure: bonds 0.02 Å shorter moved one molecule's Hf 4f by 0.22 eV.", "substrate": {"about": "Its own lines are of a hole on one atom near the clean slab's middle, which is only 5 Å under its outermost atoms, moved by their initial-state shifts to the mean of that element's atoms there.", "binding_energy_eV": {"Si 2p3/2": {"r²SCAN": 108.86, "HSE06": 108.91, "PBEsol": 108.59}, "O 1s": {"r²SCAN": 538.2, "HSE06": 538.17, "PBEsol": 538.16}}, "standard_deviation_of_those_atoms'_levels_in_r²SCAN_eV": {"Si": 0.18, "O": 0.16}, "electronic_permittivity_in_the_slab's_middle_in_r²SCAN": 2.3, "change_of_the_vacuum_level_from_the_clean_face's_in_r²SCAN_eV": -0.18}, "lines": [{"line": "Hf 4f7/2", "atom": "Hf1", "which_is": "Hf in Hf(OiPr)4, bonded to 4 O, and to O of the surface", "atoms_like_it_with_itself": 1, "bond_lengths_ang": {"O": [1.91, 1.91, 2.0, 2.01], "surface O": [2.42]}, "height_over_the_clean_face's_outermost_heavy_atom_ang": 1.6, "binding_energy_eV": {"r²SCAN": 21.39, "HSE06": 21.41, "PBEsol": 21.05}, "shifts": [{"from": "free Hf(OiPr)4's Hf bonded to 4 O", "eV": {"r²SCAN": 0.18, "HSE06": 0.18, "PBEsol": 0.15}, "initial-state_part_in_r²SCAN_eV": 0.72, "final-state_part_in_r²SCAN_eV": -0.54}], "in_r²SCAN": {"bader_charge_without_and_with_the_hole_e": [2.56, 2.7], "species'_gain_of_bader_electrons_with_the_hole": 0.09, "correction_for_the_hole's_images_already_included_eV": 1.61}}, {"line": "O 1s", "atom": "O2", "which_is": "O in Hf(OiPr)4, bonded to C and Hf", "atoms_like_it_with_itself": 4, "bond_lengths_ang": {"C": [1.42], "Hf": [2.0]}, "hydrogen_bonds": ["accepted from O, 1.67 Å from the H"], "height_over_the_clean_face's_outermost_heavy_atom_ang": 1.6, "binding_energy_eV": {"r²SCAN": 536.34, "HSE06": 536.32, "PBEsol": 536.48}, "shifts": [{"from": "the substrate's own line", "eV": {"r²SCAN": -1.87, "HSE06": -1.85, "PBEsol": -1.69}, "initial-state_part_in_r²SCAN_eV": -1.26, "final-state_part_in_r²SCAN_eV": -0.61}, {"from": "free Hf(OiPr)4's O bonded to C and Hf", "eV": {"r²SCAN": -0.06, "HSE06": -0.06, "PBEsol": -0.05}, "initial-state_part_in_r²SCAN_eV": 0.48, "final-state_part_in_r²SCAN_eV": -0.54}], "in_r²SCAN": {"bader_charge_without_and_with_the_hole_e": [-1.24, -0.72], "species'_gain_of_bader_electrons_with_the_hole": 0.09, "range_of_the_like_atoms'_initial-state_shifts_from_this_one_eV": [-0.07, 0.17], "correction_for_the_hole's_images_already_included_eV": 1.6}}, {"line": "C 1s", "atom": "C3", "which_is": "C in Hf(OiPr)4, bonded to H, O and 2 C", "atoms_like_it_with_itself": 4, "bond_lengths_ang": {"H": [1.1], "O": [1.42], "C": [1.52, 1.52]}, "height_over_the_clean_face's_outermost_heavy_atom_ang": 2.5, "binding_energy_eV": {"r²SCAN": 291.55, "HSE06": 291.6, "PBEsol": 291.57}, "shifts": [{"from": "free Hf(OiPr)4's C bonded to H, O and 2 C", "eV": {"r²SCAN": -0.23, "HSE06": -0.24, "PBEsol": -0.25}, "initial-state_part_in_r²SCAN_eV": 0.28, "final-state_part_in_r²SCAN_eV": -0.51}], "in_r²SCAN": {"bader_charge_without_and_with_the_hole_e": [0.55, -0.55], "species'_gain_of_bader_electrons_with_the_hole": 0.06, "range_of_the_like_atoms'_initial-state_shifts_from_this_one_eV": [-0.18, 0.16], "correction_for_the_hole's_images_already_included_eV": 1.63}}, {"line": "C 1s", "atom": "C4", "which_is": "C in Hf(OiPr)4, bonded to 3 H and C", "atoms_like_it_with_itself": 8, "bond_lengths_ang": {"H": [1.09, 1.09, 1.09], "C": [1.52]}, "height_over_the_clean_face's_outermost_heavy_atom_ang": 2.4, "binding_energy_eV": {"r²SCAN": 289.96, "HSE06": 289.98, "PBEsol": 289.97}, "shifts": [{"from": "free Hf(OiPr)4's C bonded to 3 H and C", "eV": {"r²SCAN": -0.21, "HSE06": -0.21, "PBEsol": -0.23}, "initial-state_part_in_r²SCAN_eV": 0.26, "final-state_part_in_r²SCAN_eV": -0.47}], "in_r²SCAN": {"bader_charge_without_and_with_the_hole_e": [0.07, -1.1], "species'_gain_of_bader_electrons_with_the_hole": 0.04, "range_of_the_like_atoms'_initial-state_shifts_from_this_one_eV": [-0.12, 0.29], "correction_for_the_hole's_images_already_included_eV": 1.62}}, {"line": "O 1s", "atom": "O5", "which_is": "surface O bonded to H and Si, and to Hf of the species", "atoms_like_it_with_itself": 1, "bond_lengths_ang": {"H": [0.99], "Si": [1.63], "species Hf": [2.42]}, "hydrogen_bonds": ["donated to O, 1.67 Å from the H"], "height_over_the_clean_face's_outermost_heavy_atom_ang": -0.4, "binding_energy_eV": {"r²SCAN": 538.38, "HSE06": 538.4, "PBEsol": 538.32}, "shifts": [{"from": "the substrate's own line", "eV": {"r²SCAN": 0.18, "HSE06": 0.23, "PBEsol": 0.16}, "initial-state_part_in_r²SCAN_eV": 0.13, "final-state_part_in_r²SCAN_eV": 0.05}], "in_r²SCAN": {"bader_charge_without_and_with_the_hole_e": [-1.49, -0.93], "correction_for_the_hole's_images_already_included_eV": 1.5}}], "agreement_of_the_functionals": {"shifts_whose_sign_they_agree_on": 5, "shifts_whose_sign_they_disagree_on": 0, "other_shifts_within_0.1_eV_of_zero_in_one_or_more": 1, "their_mean_span": "0.06 eV, or 12% of the shifts' mean size"}, "clean_face's_top_atoms'_binding_energies_in_r²SCAN_eV": ["O bonded to H and Si, 0.0 Å deep: 537.80", "O bonded to H and Si, 0.4 Å deep: 538.92", "O bonded to 2 Si, 2.8 Å deep: 538.15"], "structure": {"about": "In Å, with z along the outward normal. The atoms with lines are numbered, and the rest of the species and the slab's nearest atoms follow.", "cell_ang": [[16.904, 0.0, 0.0], [-0.008, 17.164, 0.0], [0.0, 0.0, 27.0]], "atoms": ["Hf1 0.00 0.00 0.00", "O2 -1.20 -1.61 0.01", "C3 -1.46 -2.66 0.94", "C4 -2.90 -3.09 0.78", "O5 -1.32 -0.28 -2.01", "C -0.48 -3.79 0.71", "H -3.16 -3.87 1.51", "H -3.07 -3.50 -0.22", "H -3.58 -2.25 0.93", "H -1.31 -2.26 1.95", "H -0.59 -4.18 -0.31", "H -0.67 -4.61 1.41", "H 0.54 -3.45 0.85", "C 3.67 -0.25 -2.01", "C 2.18 -0.48 -2.16", "C 1.80 -1.92 -1.87", "O 1.47 0.42 -1.30", "H 3.93 0.80 -2.14", "H 4.23 -0.83 -2.74", "H 4.00 -0.55 -1.01", "H 1.88 -0.23 -3.19", "H 0.73 -2.09 -2.02", "H 2.06 -2.18 -0.84", "H 2.34 -2.61 -2.52", "C 3.20 -1.06 2.10", "C 1.84 -0.67 2.65", "C 1.91 0.56 3.53", "O 0.94 -0.45 1.59", "H 3.60 -0.24 1.49", "H 3.13 -1.95 1.47", "H 3.91 -1.26 2.90", "H 1.45 -1.51 3.25", "H 2.28 1.41 2.95", "H 0.93 0.81 3.92", "H 2.59 0.40 4.37", "C -1.47 2.41 2.57", "C -1.89 2.34 1.12", "C -3.23 1.66 0.93", "O -0.89 1.65 0.37", "H -0.49 2.87 2.67", "H -1.43 1.40 3.00", "H -2.19 3.00 3.15", "H -1.94 3.35 0.70", "H -3.48 1.60 -0.13", "H -4.02 2.21 1.44", "H -3.19 0.64 1.33", "H -1.68 -1.05 -1.49", "H 1.71 1.92 -1.70", "Si -2.10 0.30 -3.32", "O 3.12 0.53 -5.19", "O -2.75 3.95 -1.62", "O 1.74 2.91 -1.92", "O -0.98 0.77 -4.37", "O -3.01 -0.94 -3.91", "H -1.86 4.35 -1.73", "O -2.96 1.60 -2.95", "O 5.15 2.19 -4.10", "O -4.19 -4.71 -2.36", "O 1.37 -1.50 -5.56", "O -1.45 -4.99 -2.90", "Si 1.91 -0.06 -6.13", "O 3.52 -5.36 -2.83", "O 0.40 -3.85 -4.51", "O 4.26 3.83 -2.34", "Si 3.83 2.00 -5.05", "Si -3.31 3.21 -2.91", "Si 2.72 3.72 -2.90", "O 1.00 -5.79 -2.84", "H 0.23 3.92 -1.87", "O 2.77 3.04 -4.41"]}, "run_times": ["the ground state of a slab in VASP, in PBEsol and then r²SCAN and then HSE06, with its answer to a field (247 atoms): 8,353 s on 16 vCPUs (Intel Xeon).", "a core hole of a slab in VASP, in PBEsol and then r²SCAN and then HSE06, 5 runs (247 atoms): 5,796 to 6,928 s each on 16 vCPUs (AMD EPYC, Intel Xeon)."]}